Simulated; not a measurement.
{"formula": "MgSc2Se4", "space_group": "Fd-3m", "property": "point defect", "of": {"defect": "interstitial Se"}, "method": {"name": "r²SCAN supercell at one k-point, searched from several starting structures in PBEsol, corrected for its size, and set against HSE06's band edges", "program": "VASP 6.6.1, with our DFT code for the band edges and the permittivity, and pydefect 0.10.1 for the correction"}, "notes": ["The remaining notes are on the crystal's structure and ground state.", "The gap in r²SCAN is typically 20 to 30% too narrow, by our tests."], "caution": "Some of these results are doubtful; see the notes after them.", "structure": {"origin_choice": 2, "cell": {"a": 11.176}, "sites": [["Mg", "8a", 0.125, 0.125, 0.125], ["Sc", "16d", 0.5, 0.5, 0.5], ["Se", "32e", 0.2575, 0.2575, 0.2575]], "relaxed_in": "r²SCAN", "starting_structure": "a calculated one from the Materials Project"}, "values": {"host_band_gap_eV": 2.03, "stable_charges": [2, 1, 0], "transition_levels": [{"charges": "+2/+1", "above_valence_band_eV": 0.13, "below_conduction_band_eV": 1.9}, {"charges": "+1/0", "above_valence_band_eV": 0.23, "below_conduction_band_eV": 1.81}], "formation_energy_with_fermi_level_at_valence_band_top_eV": {"+2": 0.97, "+1": 1.1, "0": 1.32, "-2": 5.58}, "formation_energy_with_fermi_level_in_mid_gap_eV": 1.32, "growth_for_these_energies": {"favours_the_defect": "most", "chemical_potentials_from_elements_at_0_K_eV": {"Se": 0.0}, "in_equilibrium_with": ["elemental Se"]}, "opposite_growth": {"chemical_potentials_from_elements_at_0_K_eV": {"Se": -2.15}, "in_equilibrium_with": ["solid MgSe from the Materials Project", "solid Sc₃Se₄ (structure by analogy)"], "adds_to_formation_energy_eV": 2.15}, "unpaired_electrons": {"+2": 0, "+1": 1, "0": 0}, "capture_of_a_carrier": {"charge_before": 1, "captures": "electron", "zero_phonon_line_eV": 1.81, "relaxation_energy_eV": 0.36, "mean_phonon_energy_meV": 26, "huang_rhys_factor": 13.8, "classical_barrier_to_nonradiative_capture_eV": 1.46, "emission_peak_if_radiative_eV": 1.45, "emission_width_at_300_K_eV": 0.33}}, "ground_state": {"method": "r²SCAN", "program": "our DFT code", "energy_above_hull_meV_per_atom": 0, "magnetic_order": "none"}, "notes_on_the_results": {"notes": ["Charges from +2 to −2 were calculated, in a supercell of 56 atoms whose images lie 11.2 Å apart. There, at one mean-value k-point, away from Γ, VASP relaxed 16 defect structures with PBEsol, and then, with r²SCAN, the best at each charge that the defect held. A relaxation stops, often at its first step in the second functional, once it is predicted to gain under 4 meV more in the first or 8 meV in the second, and that gain is counted. One that runs out of steps may have up to 50 meV left. The size correction (after Kumagai and Oba) uses a static permittivity of 14.6.", "Aligned by the mean electrostatic potential, HSE06's valence-band top lies 0.25 eV below r²SCAN's, and its conduction-band bottom 0.24 eV above r²SCAN's, whose gap is 1.54 eV with the supercell's settings. Unless it is said below, a deep level stays put while those edges move, so its depth changes by that edge's shift.", "No negative state was found to be stable in the gap (though the crossing (0/−2) lies only 0.10 eV inside the conduction band).", "At a charge of 0, it has 1 Se at 2.41 Å, 2 Sc at 2.64 to 2.77 Å and 1 Mg at 2.70 Å, and one Se atom has moved 1.3 Å away from it. At a charge of +1, with one unpaired electron and 53% of the atoms' spin on two Se, it has 1 Se at 2.37 Å, 1 Sc at 2.71 Å and 1 Mg at 2.74 Å, and one Se atom has moved 1.3 Å away from it. At a charge of +2, it has 3 Se at 2.43 to 2.59 Å and 1 Mg at 2.69 Å, and one Mg atom has moved 2.0 Å away from it.", "At a charge of −2 it or the atoms near it can rearrange, but the best such structure that was found misses being stable by 0.20 eV where it comes nearest: it has 2 Mg at 2.52 to 2.63 Å, 2 Sc at 2.65 Å and 3 Se at 2.82 to 2.98 Å.", "At a charge of +1 the defect can capture an electron from the conduction-band bottom, which frees 1.81 eV. The atoms then move, by 2.3 amu^½ Å in mass-weighted distance, and give 0.36 eV to phonons, so the emission peaks at 1.45 eV. Of that relaxation, 0.13 eV is the correction for the cell's size, mostly for the ions' polarisation beyond it. The motion and its forces are only those within the cell. By the forces that set off that motion, the phonons' mean energy is 26 meV, and so the Huang–Rhys factor is 14. That makes the band 0.23 eV wide at half its height in the cold, and 0.33 eV at 300 K. The two states' parabolas cross 1.5 eV up, which is the classical barrier to capture without light. Any error in HSE06's gap passes into these energies. Stiff modes rule the phonons' mean energy, so the Huang–Rhys factor is a lower bound. In our tests in GaN, this method's emission peaks were 0.15 to 0.9 eV too low.", "That near the valence-band top, and at so high a charge, (+2/+1) may not lie in the gap at all, given the error of the correction for the cell's size.", "These further numbers aren't settled. At a charge of −1 the search for a trapped hole found one that is bound by 1.74 eV, but only 25% of it lies on its leading atom.", "The level (+2/+1) lies inside r²SCAN's own valence band, and would leave the gap if it moved with that edge to HSE06's. The level (+1/0) lies inside r²SCAN's own valence band, and would leave the gap if it moved with that edge to HSE06's. The charge +1 is stable by only 0.05 eV, which is within this method's error, so it may not be stable at all. Each charge's spin was chosen at a k-point that splits degenerate levels, and in PBEsol unless another came close there, so a higher one may be the true one. Only its likeliest places were calculated, so a lower one may have been missed. At a charge of +2 it has pushed one Mg so far that it may have taken that atom's site, and left that atom as the interstitial. The two may then cost less apart. Only the nearest neighbours are listed, so longer bonds may be left out.", "The remaining notes are on the crystal's structure and ground state.", "Learned potentials relaxed some other structures of this formula and put them higher, and DFT didn't calculate them, so one may still be lower."], "on_the_method": {"known_error": "This sort of defect wasn't checked systematically, but donors' levels deeper than 0.1 eV were 0.4 eV from measured ones on average, and anion vacancies' 0.6 eV; formation energies were 0.5 eV off for Schottky and Frenkel pairs, nearly all in halides, and a like calculation of neutral oxygen vacancies was 0.8 eV off."}}, "run_times": {"this_property": ["Our DFT code, r²SCAN single point (14 atoms, 3×3×3 k-mesh): 5 s on 4 vCPUs (AMD EPYC 9R45).", "Our DFT code, HSE06 single point (14 atoms, 3×3×3 k-mesh): 29 s on 16 vCPUs (AMD EPYC).", "Our DFT code, r²SCAN single point with band energies (14 atoms, 4×4×4 k-mesh, bands at 4 k-points): 10 s on 4 vCPUs (AMD EPYC).", "Our DFT code, r²SCAN DFPT Γ-point phonons, permittivity and Born charges with their ground state (14 atoms, 4×4×4 k-mesh, further k-points of its own for the field's response): 1.8 min on 4 vCPUs (AMD EPYC 9R45).", "pydefect, finite-size charge corrections, 25 runs: 2 to 6 s each on 4 vCPUs (AMD EPYC), summing to 62 s.", "Its runs, timed or not, include those on the perfect crystal, and any on an element, but not those behind its hull of competing phases."]}}